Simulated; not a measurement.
{"formula": "SmBO3", "space_group": "P-1", "property": "band gap under pressure", "method": {"name": "r²SCAN, from cells of slightly less and more volume with the shape and atoms relaxed, at 0 K", "program": "our DFT code", "known_error": "In our tests of r²SCAN on nine mostly stiff crystals without moments, the gap's dE/d ln V was on average 1.0 eV from the measured one and its dE/dP 7 meV per GPa, though a soft crystal's error per GPa can be many times that; none of those tests used our PAW files with 4f in the core."}, "notes": ["The remaining notes are on the crystal's structure and ground state.", "A measured crystal that otherwise matches it is reported with a distortion to a lower symmetry, which the calculated one lacks.", "A real form can lie above another if it is made at high pressure or temperature. DFT can also misrank two forms, as r²SCAN puts rutile above anatase, and hcp Co above bcc.", "Sm is calculated as trivalent, with its 4f electrons held in the core, so their moment and levels are left out. Its PAW file is pslibrary's, regenerated with an added f projector that was set by agreement with VASP.", "Sm's empty 4f level may really lie below the conduction band, and narrow the gap.", "The gap in r²SCAN is usually too narrow, unless a real 4f level lies inside it."], "caution": "Some of these results are doubtful; see the notes after them.", "structure": {"cell": {"a": 6.234, "b": 6.487, "c": 6.492, "alpha": 93.09, "beta": 107.91, "gamma": 107.44}, "sites": [["Sm", "2i", 0.0589, 0.3455, 0.271], ["Sm", "2i", 0.4377, 0.2178, 0.8133], ["B", "2i", 0.0228, 0.7861, 0.2405], ["B", "2i", 0.4905, 0.2712, 0.2763], ["O", "2i", 0.0304, 0.0261, 0.7706], ["O", "2i", 0.0891, 0.3636, 0.6464], ["O", "2i", 0.1499, 0.717, 0.1281], ["O", "2i", 0.3752, 0.3845, 0.1279], ["O", "2i", 0.3781, 0.8343, 0.7971], ["O", "2i", 0.4541, 0.2661, 0.4708]], "relaxed_in": "r²SCAN", "starting_structure": "a measured one from the Crystallography Open Database"}, "values": {"gap_slope_with_pressure_meV_per_GPa": null, "gap_slope_with_log_volume_eV": null, "least_direct_gap_slope_with_log_volume_eV": null, "hydrostatic_bulk_modulus_GPa": null}, "ground_state": {"method": "r²SCAN", "program": "our DFT code", "energy_above_hull_meV_per_atom": 10, "band_gap_eV": 5.81, "magnetic_order_without_4f_moments": "none"}, "notes_on_the_results": {"notes": ["Under pressure the structure rearranges, with atoms moving by up to 0.17 Å, so the numbers that follow may be far off, and don't count as results. With 2% less and more volume (steps of 0.02 in ln V), and the shape and atoms relaxed, the pressure changes by +0.74 and −1.46 GPa, which is a bulk modulus of 55.1 GPa. Each 1% of volume changes a by 0.33%, b by 0.03% and c by 0.06%, and the angles too. The r²SCAN gap changes by −47 meV when squeezed and by −34 meV when stretched. Those make no single slope. The squeezed side alone gives a dE/d ln V of 2.35 eV and the stretched side −1.71, and neither counts as a result. The least direct gap changes by −16 meV when squeezed and by −83 meV when stretched. Those make no single slope. The squeezed side alone gives a dE/d ln V of 0.79 eV and the stretched side −4.15, and neither counts as a result.", "The remaining notes are on the crystal's structure and ground state.", "The crystal's relaxation began in space group P1 with 20 atoms in the primitive cell, and ended within 0.03 Å of the higher symmetry of space group P-1.", "The crystal lies 10 meV per atom above another structure of this formula, one built by analogy with a form of GdBO₃, in space group C2/c."]}, "run_times": {"this_property": ["Our DFT code, r²SCAN relaxation in a fixed cell, 11 runs (20 atoms, 180 k-points): from 19 s (1 step) to 45 s (5 steps) on 16 vCPUs, summing to 6.4 min.", "Our DFT code, r²SCAN single point with band energies, 3 runs (20 atoms): from 9 s (36 k-points, bands at 70 k-points) to 11 s (48 k-points, bands at 78 k-points) on 16 vCPUs (AMD EPYC), summing to 29 s.", "Together these used 1.8 vCPU-hours."]}}